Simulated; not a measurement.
{"property": "formation energy and charge levels of a defect in a 2D semiconductor or insulator", "host": "monolayer MoS₂ (2H) under 2% biaxial compression", "formula": "MoS2", "defect": "Ti on a site of Mo", "symbol": "Ti_Mo", "series": ["Atoms on a site of Mo, in monolayer MoS₂ under 2% biaxial compression, with what is put in changing", "Ti_Mo in monolayer MoS₂, with the biaxial strain changing"], "method": "Plane-wave PAW DFT in our DFT code, on a free-standing monolayer that repeats only in its plane, with no symmetry and no vibrations. r²SCAN+rVV10 made 60 rough relaxations in a cell of 48 sites at one k-point, from different sites, remade bonds, random moves and net spins, and from the lowest neutral shapes among 120 relaxations in the learned potential PET-MAD and in another. r²SCAN+rVV10 relaxed the lowest few at each charge in the main cell of 108 sites at Γ, and HSE06, which has no dispersion here, relaxed the lowest few of those, and each charge's shape at the next. r²SCAN+rVV10 also tried HSE06's lowest. rev-vdW-DF2 relaxed only r²SCAN+rVV10's lowest, or failing that HSE06's. Each of these three functionals has its own lattice, which is strained and held. Forces were brought under 0.025 eV/Å. The charges from −2 to +2 were tried. The screened hybrid is a single point on HSE06's structure. It is r²SCAN with a share of exact exchange that follows the sheet's calculated screening, from 6% at short range to 100% at long range. Spin–orbit coupling is only in the values that name it, which are single points with any moment along the normal. Each listed charge's lowest state in the main cell was tested by our DFT code's search for lower electronic states. A charged cell is corrected to a lone defect by our own form of the dielectric-slab correction (after Komsa and others, Phys. Rev. X 4, 031044), with r²SCAN+rVV10's static polarisabilities and the far atoms' potentials.", "lab_check_and_known_error": "This kind missed its lab check for levels, sites and ionisation energies, and passed it for the type of doping. The levels were measured by tunnelling in Mo and W dichalcogenides on substrates, while these sheets are free, and are themselves uncertain by 0.1 to 0.35 eV. With spin–orbit shifts added, HSE06's one-electron levels missed 21 measured depths by 0.30 eV on average (14% of the gap, against a mark of 10%), mostly by being shallower, and ordered 87% of clearly different pairs rightly. Its charge transition levels missed 12 by 0.29 eV (15%), the screened hybrid's by 0.27 (14%), and both ordered only 55% rightly. HSE06 had the measured type of doping in 24 of 26 cases, and the site, shape or spin in 10 of 14, some of them measured on thicker crystals, and two hosts' ionisation energies missed by 3% on average. Before doubtful measurements were set aside those were 25 of 29, 10 of 15 and, for three hosts, 6%. No formation energy was checked against a measurement. In r²SCAN+rVV10, and mostly in Mo and W dichalcogenides, a cell about twice as large moved formation energies and levels by 0.02 eV on average (under 1% of the mean energy or gap), though a shallow carrier's can move by 0.2. In that functional VASP repeated 49 formation energies to 0.02 eV on average (0.7% of their mean size), and 99 levels to under 0.01 eV (0.3% of the gap). In 59 cases from across this kind, a search with three times the starts found an HSE06 state that was over 0.1 eV lower (4% of a typical gap) at 10 of 195 charges, by up to 0.85 eV, though at none in a Mo or W dichalcogenide.", "definitions": "A defect counts as named while its guests stay near their sites and no other atom leaves its own by most of a bond. Other defects of the same atoms, such as swaps, weren't searched in full. Charge transition levels are thermodynamic, between the lowest shapes and spins found at each charge, and include the weakly screened energy of charging a sheet in vacuum. Of the band gaps, only the screened hybrid's and G₀W₀'s have that energy too, so a level just beyond another method's edge (a negative depth) can be inside a free sheet's gap. The screened hybrid's depths can be a few tenths of an eV too large, as its gap is mostly wider than G₀W₀'s and lacks spin–orbit coupling. A substrate or a dielectric would narrow the gap, and make donors and acceptors shallower. A carrier spreads over the cell if its mean weight on the outer half of the atoms is over 60% of that on all. A charge that is only such a carrier isn't counted, and a method that doesn't hold a charge has no value for its levels. A defect that is positive at mid-gap acts as a donor, and one that is negative as an acceptor, while a neutral one may still be a deep trap. There two charges are given where a level lies within 0.1 eV, and a neutral defect's spread carrier counts as given up. The screening length is 2π times the in-plane polarisability. One-electron levels are Kohn–Sham eigenvalues above that method's valence band, aligned by the far atoms with no charge correction. They're among the ten bands on either side of the last filled one, less those that spread over the cell. Without spin or spin–orbit coupling each holds two electrons. HSE06's solid reservoirs have r²SCAN+rVV10's cells, which are scaled to its own minimum unless they hold layers, chains or molecules. In a limit that is rich in one of the host's elements, the monolayer sets the other's, and no further compound is considered. A method in which the monolayer is unstable against its elements has no such limits. Heights count from the bent sheet, and nearest atoms are in Å from the defect's middle, with z along the normal. Moments are Hirshfeld's. A small v is a vacancy.", "notes": ["Ti_Mo(+1) has another spin within 0.05 eV in HSE06, so its spin is undecided.", "Ti_Mo(0) has another spin within 0.05 eV in HSE06, so its spin is undecided.", "At the charge +2, HSE06 didn't hold a further hole at the defect."], "host_values": {"lattice_constants_Å": {"HSE06": [3.087], "r²SCAN+rVV10": [3.109], "rev-vdW-DF2": [3.107]}, "bonds_in_HSE06_Å": {"Mo–S": [2.37]}, "band_gap_eV": {"HSE06": 2.5, "screened hybrid": 3.01, "r²SCAN+rVV10": 2.03, "rev-vdW-DF2": 1.81, "r²SCAN+rVV10 with spin–orbit coupling": 1.92}, "valence_band_from_the_vacuum_eV": {"HSE06": -6.28, "screened hybrid": -6.58, "r²SCAN+rVV10": -6.1, "rev-vdW-DF2": -6.07, "r²SCAN+rVV10 with spin–orbit coupling": -6.03}, "static_screening_length_in_r²SCAN+rVV10_Å": 41.1, "formation_energy_eV_per_formula_unit": {"HSE06": -2.88, "r²SCAN+rVV10": -2.73, "rev-vdW-DF2": -2.64}}, "formation_energy_when_neutral_eV": {"from hcp Ti and bcc Mo": {"HSE06": 0.25, "r²SCAN+rVV10": 0.05, "rev-vdW-DF2": 0.21}, "on the two limits": "They are lower bounds, since a guest's own compounds with the host's elements may form first, which can raise them by several eV.", "Mo-rich, with Ti from hcp Ti": {"HSE06": 0.25, "r²SCAN+rVV10": 0.05, "rev-vdW-DF2": 0.21}, "S-rich, with Ti from hcp Ti": {"HSE06": -2.63, "r²SCAN+rVV10": -2.68, "rev-vdW-DF2": -2.43}}, "charge_with_the_Fermi_level_at_mid_gap": {"HSE06": "-1", "screened hybrid": "-1", "r²SCAN+rVV10": "-1", "rev-vdW-DF2": "-1"}, "charges_stable_within_the_gap": {"HSE06": [0, -1, -2], "screened hybrid": [1, 0, -1, -2]}, "charge_transition_levels": [{"transition": "(+1/0)", "from_the_vacuum_eV": {"HSE06": -6.33, "screened hybrid": -6.32, "r²SCAN+rVV10": -6.27, "rev-vdW-DF2": -6.27, "r²SCAN+rVV10 with spin–orbit coupling": -6.27}, "above_the_valence_band_eV": {"HSE06": -0.05, "screened hybrid": 0.26, "r²SCAN+rVV10": -0.16, "rev-vdW-DF2": -0.21, "r²SCAN+rVV10 with spin–orbit coupling": -0.24}, "below_the_conduction_band_eV": {"HSE06": 2.55, "screened hybrid": 2.76, "r²SCAN+rVV10": 2.19, "rev-vdW-DF2": 2.02, "r²SCAN+rVV10 with spin–orbit coupling": 2.16}}, {"transition": "(0/-1)", "from_the_vacuum_eV": {"HSE06": -5.41, "screened hybrid": -5.41, "r²SCAN+rVV10": -5.39, "rev-vdW-DF2": -5.43, "r²SCAN+rVV10 with spin–orbit coupling": -5.38}, "above_the_valence_band_eV": {"HSE06": 0.87, "screened hybrid": 1.17, "r²SCAN+rVV10": 0.72, "rev-vdW-DF2": 0.63, "r²SCAN+rVV10 with spin–orbit coupling": 0.65}, "below_the_conduction_band_eV": {"HSE06": 1.63, "screened hybrid": 1.85, "r²SCAN+rVV10": 1.31, "rev-vdW-DF2": 1.18, "r²SCAN+rVV10 with spin–orbit coupling": 1.27}}, {"transition": "(-1/-2)", "from_the_vacuum_eV": {"HSE06": -4.46, "screened hybrid": -4.46, "r²SCAN+rVV10": -4.45, "rev-vdW-DF2": -4.51, "r²SCAN+rVV10 with spin–orbit coupling": -4.44}, "above_the_valence_band_eV": {"HSE06": 1.82, "screened hybrid": 2.11, "r²SCAN+rVV10": 1.66, "rev-vdW-DF2": 1.55, "r²SCAN+rVV10 with spin–orbit coupling": 1.59}, "below_the_conduction_band_eV": {"HSE06": 0.68, "screened hybrid": 0.9, "r²SCAN+rVV10": 0.37, "rev-vdW-DF2": 0.26, "r²SCAN+rVV10 with spin–orbit coupling": 0.34}}], "agreement_of_the_methods": "HSE06, r²SCAN+rVV10 and rev-vdW-DF2 agree on the sign of the formation energy from the elements, and span 0.20 eV, or 80% of the largest. HSE06, screened hybrid, r²SCAN+rVV10 and rev-vdW-DF2 agree on its charge at mid-gap. From the vacuum, the 4 functionals' (+1/0) levels span 0.06 eV, or 2% of HSE06's gap. From the vacuum, the 4 functionals' (0/-1) levels span 0.04 eV, or 2% of HSE06's gap. From the vacuum, the 4 functionals' (-1/-2) levels span 0.06 eV, or 2% of HSE06's gap.", "states": [{"charge": 1, "method": "HSE06", "net_spin_μB": 3, "structure": "One Ti lies on a site of Mo, with 6 S at 2.39 Å and 6 Mo at 3.14 Å.", "largest_moments_μB": ["Ti 0.44", "Mo 0.30", "Mo 0.30", "Mo 0.30", "Mo 0.30", "Mo 0.30", "Mo 0.30"], "Bader_charges_e": ["Ti +1.71"], "one_electron_levels_in_the_gap_eV": {"HSE06": ["2.17: up, empty, 66% on Mo, 33% on S", "0.57 (×2): down, empty, 59% on Mo, 30% on S, 11% on Ti", "0.80: down, empty, 50% on Mo, 36% on S, 15% on Ti"], "r²SCAN+rVV10 with spin–orbit coupling": ["0.12: empty", "0.22: empty", "0.32: empty", "1.76: empty"]}, "charge_correction_eV": 0.75, "nearest_atoms": ["Ti 0.00 0.00 0.00", "S 0.00 1.81 1.55", "S 0.00 1.81 -1.55", "S 1.57 -0.91 1.55", "S -1.57 -0.91 -1.55", "S 1.57 -0.91 -1.55", "S -1.57 -0.91 1.55", "Mo 1.59 -2.71 0.00", "Mo 3.14 -0.02 0.00", "Mo -1.55 2.73 0.00", "Mo 1.55 2.73 0.00", "Mo -3.14 -0.02 0.00", "Mo -1.59 -2.71 0.00"], "next_states_found": [{"higher_by_eV": {"HSE06": 0.03}, "net_spin_μB": 1, "structure": "One Ti lies on a site of Mo, with 6 S at 2.39 Å and 6 Mo at 3.14 Å."}]}, {"charge": 0, "method": "HSE06", "net_spin_μB": 2, "structure": "One Ti lies on a site of Mo, with 6 S at 2.37 (×4) and 2.41 (×2) Å and 6 Mo at 3.07 (×2), 3.13 (×2) and 3.18 (×2) Å.", "largest_moments_μB": ["Mo 0.31", "Mo 0.31", "Ti 0.28", "Mo 0.28", "Mo 0.28"], "Bader_charges_e": ["Ti +1.70"], "one_electron_levels_in_the_gap_eV": {"HSE06": ["2.31: up, empty, 61% on Mo, 38% on S", "0.10: down, filled, 65% on Mo, 28% on S, 7% on Ti", "0.76: down, empty, 57% on Mo, 32% on S, 11% on Ti", "0.87: down, empty, 51% on Mo, 35% on S, 14% on Ti"], "r²SCAN+rVV10 with spin–orbit coupling": ["0.07: filled", "0.32: empty", "0.39: empty"]}, "nearest_atoms": ["Ti 0.00 0.00 0.00", "S 1.53 -0.93 1.56", "S 1.52 -0.93 -1.56", "S -0.04 1.79 1.56", "S -0.04 1.79 -1.56", "S -1.60 -0.92 -1.54", "S -1.60 -0.92 1.54", "Mo 3.07 0.00 0.00", "Mo 1.53 2.66 0.00", "Mo -1.58 2.71 0.00", "Mo 1.56 -2.72 0.00", "Mo -3.18 -0.04 0.00", "Mo -1.63 -2.73 0.00"], "next_states_found": [{"higher_by_eV": {"HSE06": 0.02}, "net_spin_μB": 0, "structure": "One Ti lies on a site of Mo, with 6 S at 2.37 (×4) and 2.41 (×2) Å and 6 Mo at 3.07 (×2), 3.13 (×2) and 3.18 (×2) Å. Its moments are opposed (a broken-symmetry state), so this isn't a true gap between multiplets."}]}, {"charge": -1, "method": "HSE06", "net_spin_μB": 1, "structure": "One Ti lies 0.05 Å sideways from a site of Mo, with 6 S at 2.35 (×2) and 2.40 (×4) Å and 6 Mo at 3.06 (×2), 3.11 (×2) and 3.18 (×2) Å.", "largest_moments_μB": ["Mo 0.29", "Mo 0.29", "Ti 0.13"], "Bader_charges_e": ["Ti +1.68"], "one_electron_levels_in_the_gap_eV": {"HSE06": ["0.15: up, filled, 54% on Mo, 36% on S, 10% on Ti", "0.21: up, filled, 64% on Mo, 29% on S, 7% on Ti", "0.26: up, filled, 56% on Mo, 33% on S, 11% on Ti", "0.26 (×2): down, filled, 59% on Mo, 31% on S, 10% on Ti", "1.00: down, empty, 53% on Mo, 35% on S, 12% on Ti"], "r²SCAN+rVV10 with spin–orbit coupling": ["0.09: filled", "0.19 (×2): filled", "0.25: filled", "0.28: filled", "0.52: empty"]}, "charge_correction_eV": 0.81, "nearest_atoms": ["Ti 0.00 0.00 0.00", "S 1.51 -0.87 1.58", "S 1.51 -0.87 -1.58", "S -0.05 1.83 1.55", "S -1.61 -0.87 1.55", "S -0.05 1.83 -1.55", "S -1.61 -0.87 -1.55", "Mo 1.50 -2.67 0.00", "Mo 3.06 0.03 0.00", "Mo 1.52 2.72 0.00", "Mo -1.59 -2.67 0.00", "Mo -1.58 2.75 0.00", "Mo -3.18 -0.01 0.00"]}, {"charge": -2, "method": "HSE06", "net_spin_μB": 0, "structure": "One Ti lies on a site of Mo, with 6 S at 2.38 Å and 6 Mo at 3.11 Å.", "Bader_charges_e": ["Ti +1.67"], "one_electron_levels_in_the_gap_eV": {"HSE06": ["0.43 (×2): filled, 57% on Mo, 33% on S, 9% on Ti", "0.47: filled, 49% on Mo, 37% on S, 14% on Ti"], "r²SCAN+rVV10 with spin–orbit coupling": ["0.34 (×2): filled", "0.43 (×2): filled", "0.47 (×2): filled"]}, "charge_correction_eV": 3.22, "nearest_atoms": ["Ti 0.00 0.00 0.00", "S 0.00 1.79 1.57", "S 0.00 1.79 -1.57", "S 1.55 -0.89 1.57", "S 1.55 -0.89 -1.57", "S -1.55 -0.89 1.57", "S -1.55 -0.89 -1.57", "Mo -1.55 2.69 0.00", "Mo 1.56 -2.69 0.00", "Mo 3.11 0.00 0.00", "Mo 1.55 2.69 0.00", "Mo -3.11 0.00 0.00", "Mo -1.56 -2.69 0.00"]}], "run_times": ["r²SCAN+rVV10 single point in our DFT code (48 atoms): 12 s on 4 vCPUs (AMD EPYC).", "r²SCAN+rVV10 rough relaxations of the search, up to eight in turn, in our DFT code, 15 runs (48 atoms): 45 to 1,023 s each on 4 vCPUs (AMD EPYC 9755).", "relaxations with a learned potential, and not DFT (48 atoms): 3 s on one shared H100.", "relaxations with the learned potential PET-MAD, and not DFT (48 atoms): 101 s on 16 vCPUs (AMD EPYC).", "r²SCAN+rVV10 single point in our DFT code, 6 runs (108 atoms): 25 to 114 s each on 16 vCPUs (AMD EPYC, AMD EPYC 9755, Intel Xeon 6975P-C).", "r²SCAN+rVV10 relaxation in our DFT code, 8 runs (108 atoms): 54 to 258 s each on 16 vCPUs (AMD EPYC 9755, Intel Xeon 6975P-C).", "HSE06 single point in our DFT code (108 atoms): 11 s on one H200.", "HSE06 relaxation in our DFT code, 9 runs (108 atoms): 11 to 25 s each on one H100.", "HSE06 search for a lower electronic state in our DFT code, 4 runs (108 atoms): 28 to 44 s each on one H100.", "r²SCAN+rVV10 search for a lower electronic state in our DFT code, 5 runs (108 atoms): 225 to 1,025 s each on 16 vCPUs (AMD EPYC 9755, Intel Xeon 6975P-C).", "screened hybrid single point in our DFT code (108 atoms): 22 s on one H200.", "screened hybrid single point with a search for a lower electronic state in our DFT code, 4 runs (108 atoms): 39 to 79 s each on one H100.", "rev-vdW-DF2 single point in our DFT code (108 atoms): 20 s on 16 vCPUs (AMD EPYC).", "rev-vdW-DF2 relaxation with a search for a lower electronic state in our DFT code, 4 runs (108 atoms): 60 to 320 s each on 16 vCPUs (AMD EPYC 9755, Intel Xeon 6975P-C).", "r²SCAN+rVV10 spin–orbit single point in our DFT code (108 atoms): 13 s on one H200.", "r²SCAN+rVV10 spin–orbit single point with a search for a lower electronic state in our DFT code, 4 runs (108 atoms): 17 to 70 s each on one H100."]}